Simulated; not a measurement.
{"formula": "Sc6SbAs2Se3", "space_group": "C2/m", "property": "electric field gradients and quadrupole couplings", "method": {"name": "r²SCAN", "program": "dft", "known_error": "In our tests on 74 crystals, 83 quadrupole couplings of various elements lay typically 10% from the measured ones, and within 25% four times in five, though small ones can be far off."}, "notes": ["The gradients are for atoms at rest. Vzz is the tensor's principal value of largest size. A coupling is the size of eQVzz/h, for the isotope's tabulated quadrupole moment Q (Stone, IAEA, INDC(NDS)-0833, 2021). A site's number counts its element's sites in the structure's order.", "Spin–orbit coupling is left out, which can move the gradients at and beside Sb. In our tests it moved some heavy elements' by next to nothing, and Bi's in Bi₂Se₃ by over half."], "caution": "Some of these results are doubtful; see the notes after them.", "values": {"sites": {"Sc1": {"Vzz_1e21_V_per_m2": 0.25, "asymmetry": 0.55, "isotope": "45Sc", "quadrupole_coupling_size_MHz": 1.35, "highest_NQR_line_MHz": 0.281}, "Sc2": {"Vzz_1e21_V_per_m2": -0.69, "asymmetry": 0.41, "isotope": "45Sc", "quadrupole_coupling_size_MHz": 3.68, "highest_NQR_line_MHz": 0.774}, "Sc3": {"Vzz_1e21_V_per_m2": 0.76, "asymmetry": 0.01, "isotope": "45Sc", "quadrupole_coupling_size_MHz": 4.04, "highest_NQR_line_MHz": 0.865}, "Sb": {"Vzz_1e21_V_per_m2": -0.95, "asymmetry": 0.65, "isotope": "121Sb", "quadrupole_coupling_size_MHz": 12.5, "highest_NQR_line_MHz": 3.51}, "As": {"Vzz_1e21_V_per_m2": 0.49, "asymmetry": 0.65, "Vzz_axis": "at 72° to its shortest bond (to Sc)", "isotope": "75As", "quadrupole_coupling_size_MHz": 3.69, "highest_NQR_line_MHz": 1.97}, "Se1": {"Vzz_1e21_V_per_m2": -2.52, "asymmetry": 0.92}, "Se2": {"Vzz_1e21_V_per_m2": -1.72, "asymmetry": 0.56}}}, "structure": {"cell": {"a": 17.093, "b": 3.909, "c": 7.872, "beta": 103.22}, "sites": [["Sc", "4i", 0.1715, 0, 0.5763], ["Sc", "4i", 0.1719, 0, 0.1014], ["Sc", "4i", 0.4949, 0, 0.7363], ["Sb", "2a", 0, 0, 0], ["As", "4i", 0.3328, 0, 0.6643], ["Se", "2c", 0, 0, 0.5], ["Se", "4i", 0.3353, 0, 0.1664]], "relaxed_in": "r²SCAN", "starting_structure": "a calculated one from the Alexandria database"}, "ground_state": {"method": "r²SCAN", "program": "dft", "energy_above_hull_meV_per_atom": 28, "magnetic_order": "none"}, "notes_on_the_results": {"notes": ["At As, a coarser mesh of k-points changes the gradient by 9%.", "By Löwdin's projections, As's p orbital along the axis of Vzz holds 1.41 electrons, and the two across it 1.39 each on average. These counts move charge from anions to cations, so they compare only between sites with like neighbours, and to about 0.03 electron. In our tests an imbalance of under 0.2 electron followed the gradient poorly.", "At Sc1, Sc2, Sc3, Sb, Se1 and Se2, a coarser mesh of k-points may change the gradient by up to a quarter, or by 0.04 × 10²¹ V/m² where it is small.", "Where the asymmetry is near 1, Vzz's sign and axis say little."]}, "run_times": {"this_property": ["r²SCAN single point with electric field gradients, 2 runs (12 atoms): 21 s (405 k-points) and 25 s (756 k-points) on 16 vCPUs (AMD EPYC).", "r²SCAN single point (12 atoms, 405 k-points): 24 s on 16 vCPUs (AMD EPYC).", "Together these used 19 vCPU-minutes."]}}